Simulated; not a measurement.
{"formula": "Ce2S3", "space_group": "Pnma", "property": "electric field gradients and quadrupole couplings", "method": {"name": "r²SCAN", "program": "dft", "known_error": "These runs use the DFT code's usual PAW data, as the ground state did."}, "notes": ["The gradients are for atoms at rest. Vzz is the tensor's principal value of largest size. A coupling is the size of eQVzz/h, for the isotope's tabulated quadrupole moment Q (Stone, IAEA, INDC(NDS)-0833, 2021). A site's number counts its element's sites in the structure's order.", "Spin–orbit coupling is left out, which can move the gradients at and beside Ce. In our tests it moved some heavy elements' by next to nothing, and Bi's in Bi₂Se₃ by over half.", "The gradients are those of the magnetic state, whose order, uneven filling of the orbitals or slight distortion can give a site a gradient or an asymmetry that the structure's symmetry forbids. Where it makes a site's atoms differ, the largest is given. An NQR line leaves out the hyperfine field of that order, which would split it.", "The remaining notes are on the crystal's structure and ground state.", "One compound that might be among its lowest competing phases, Ce₁₅S₂₂ (structure by analogy, space group C2/m, with 37 atoms in its primitive cell), went uncalculated, so the energy above the hull may be too low.", "r²SCAN leaves the 4f electron of trivalent Ce at the Fermi level, which can make an insulator a metal. A partly filled 4f shell has several states in r²SCAN, and a calculation can end in one that is up to 0.1 eV per atom above the lowest.", "r²SCAN can give a metal moments that are too large, or that the real one lacks, and can choose the wrong order."], "caution": "The crystal's structure or ground state is in some doubt; see the notes after the results.", "structure": {"cell": {"a": 7.572, "b": 4.098, "c": 15.665}, "sites": [["Ce", "4c", 0.1375, 0.25, 0.2074], ["Ce", "4c", 0.2631, 0.25, 0.9577], ["S", "4c", 0.0123, 0.25, 0.392], ["S", "4c", 0.1507, 0.25, 0.7803], ["S", "4c", 0.3732, 0.25, 0.5682]], "relaxed_in": "r²SCAN", "starting_structure": "a measured one from the Crystallography Open Database"}, "values": {"sites": {"Ce1": {"Vzz_1e21_V_per_m2": null}, "Ce2": {"Vzz_1e21_V_per_m2": null}, "S1": {"Vzz_1e21_V_per_m2": -3.52, "asymmetry": 0.18, "Vzz_axis": "along b", "isotope": "33S", "quadrupole_coupling_size_MHz": 5.91, "highest_NQR_line_MHz": 2.97}, "S2": {"Vzz_1e21_V_per_m2": 2.89, "asymmetry": 0.79, "Vzz_axis": "along b", "isotope": "33S", "quadrupole_coupling_size_MHz": 4.85, "highest_NQR_line_MHz": 2.66}, "S3": {"Vzz_1e21_V_per_m2": -2.28, "asymmetry": 0.72, "Vzz_axis": "towards a neighbouring Ce", "isotope": "33S", "quadrupole_coupling_size_MHz": 3.83, "highest_NQR_line_MHz": 2.08}}}, "ground_state": {"method": "r²SCAN", "program": "dft", "energy_above_hull_meV_per_atom": 0, "magnetic_order": "ferromagnetic", "kind_of_order_is_decided_in_this_method": false}, "notes_on_the_results": {"notes": ["In 10²¹ V/m², Vzz comes out as −5.76 (asymmetry 0.07) at Ce1 and −4.39 (asymmetry 0.69) at Ce2. That isn't given as a value, since the f shell may be partly filled, and this calculation can't be relied on for which of its orbitals are filled.", "By Löwdin's projections in the DFT code, S1's p orbital along the axis of Vzz holds 1.62 electrons, and the two across it 1.56 each on average; S2's p orbital along the axis of Vzz holds 1.53 electrons, and the two across it 1.58 each on average; S3's p orbital along the axis of Vzz holds 1.61 electrons, and the two across it 1.55 each on average. These counts move charge from anions to cations, so they compare only between sites with like neighbours, and to about 0.03 electron. In our tests an imbalance of under 0.2 electron followed the gradient poorly.", "The remaining notes are on the crystal's structure and ground state.", "Learned potentials relaxed some other structures of this formula and put them higher, and DFT didn't calculate them, so one may still be lower.", "The magnetic order is undecided, since the lowest states are too close to rank with confidence.", "The ground state's bands, in r²SCAN, touch or overlap only slightly, and that functional can close a real gap."]}, "run_times": {"this_property": ["r²SCAN single point with electric field gradients (20 atoms, 396 k-points, spin-polarised): 8.0 min on 16 vCPUs (Intel Xeon).", "r²SCAN single point with electric field gradients on a coarser k-mesh as a check (20 atoms, 180 k-points, spin-polarised): 12 min on 4 vCPUs (Intel Xeon).", "r²SCAN single point, with its SCF unconverged (20 atoms, 180 k-points, spin-polarised): 4.8 min on 16 vCPUs (AMD EPYC).", "r²SCAN single point (20 atoms, 180 k-points, spin-polarised): 31 min on 16 vCPUs (AMD EPYC).", "Together these used 13 vCPU-hours."]}}